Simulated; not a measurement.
{"formula": "Y2Rh4ZnGe3", "space_group": "P-4m2", "property": "optical response and colour of a metal", "method": {"name": "r²SCAN", "program": "dft", "known_error": "In our tests on 21 metals, its reflectance near 633 nm missed the measured one by 4 percentage points in the median, but by 19 to 28 in copper, TiN and AuAl₂, and in an earlier test by 38 in VN."}, "notes": ["The spectrum is that of independent particles, without local fields or spin–orbit coupling. The free electrons' damping isn't calculated, but taken as 0.1 eV. The transitions between bands are smeared by 0.1 eV, and their lifetimes, which would smooth peaks and dips, are left out.", "A reflectance is a flat surface's at normal incidence, and the colour is that of its mirror reflection in daylight. They and ε are means over polarisations. The film is free-standing and has that mean ε, and the sunlight is AM1.5G. The sphere is far smaller than the wavelength, and a value for a range is a mean over photon energy.", "The lowest plasmon is taken as the first energy at which ε₁ rises through zero with an ε₂ under 2, or under 5 if that zero is sharp. The strongest peak of energy loss can lie far higher. Over 8 eV ε₁ often grazes zero, so the plasmon can be many eV wide, and another zero could have counted. Its energy hasn't been tested against measurement."], "structure": {"cell": {"a": 4.141, "c": 10.166}, "sites": [["Y", "2g", 0, 0.5, 0.2519], ["Rh", "1a", 0, 0, 0], ["Rh", "1b", 0.5, 0.5, 0], ["Rh", "2g", 0, 0.5, 0.6338], ["Zn", "1c", 0.5, 0.5, 0.5], ["Ge", "1d", 0, 0, 0.5], ["Ge", "2g", 0, 0.5, 0.8695]], "relaxed_in": "r²SCAN", "starting_structure": "a calculated one from the Alexandria database"}, "values": {"unscreened_plasma_energy_of_free_electrons_eV": 3.97, "least_unscreened_plasma_energy_over_polarisations_eV": 3.1, "polarisation_of_plasmon_and_onset": "across c", "lowest_plasmon_eV": 15.24, "interband_onset_eV": null, "reflectance_percent": {"450 nm": 48, "550 nm": 52, "633 nm": 52, "650 nm": 53}, "permittivity_at_633_nm": {"ε1": -1.7, "ε2": 16}, "interband_ε2": {"0.5 eV": 79, "0.75 eV": 43, "1 eV": 35, "1.25 eV": 25, "1.5 eV": 21, "2 eV": 15, "3 eV": 10, "5 eV": 6.9}, "plasmonic_quality_−ε1/ε2_at_633_nm": 0.11, "colour_CIELAB": {"L*": 77, "a*": -3, "b*": 3, "C*": 4}, "sunlight_absorbed_by_an_opaque_piece_percent": 41, "daylight_through_a_10_nm_film_percent": 28, "width_of_hyperbolic_range_eV": 0.0, "absorption_of_a_small_sphere_in_water_um2_per_um3": {"400 to 700 nm": 20, "700 to 1350 nm": 5.9}, "mean_interband_ε2_from_800_to_2500_nm": 36}, "ground_state": {"method": "r²SCAN", "program": "dft", "energy_above_hull_meV_per_atom": 35, "magnetic_order": "none"}, "notes_on_the_results": {"notes": ["The free electrons' plasma energy is 3.97 eV (4.3 across c and 3.1 along c). The plasmon is given for light polarised across c, where the crystal conducts best. That polarisation's ε₁ first rises through zero at 3.83 eV, but with an ε₂ of 7.3 that is too damped to count as a plasmon. The lowest zero that is sharp, or has little loss, is the plasmon at 15.24 eV.", "For light polarised across c, the ε₂ of the transitions between bands is already over 1 at 0.3 eV, the lowest energy that is looked at, so no onset is given. A clear window, in which it stays under 1 just above the plasmon, is looked for only where the plasmon lies under 5 eV.", "At 633 nm, depending on the polarisation, it reflects 54% across c and 49% along c, a contrast of 5 points.", "The absorption of a small sphere of it in water has no strong, clear peak between 0.5 and 5 eV, but rises to 55 μm² per μm³ by 5 eV. The sphere's plasmon needs ε₁ near −3.5 and a small ε₂.", "From 4.81 eV to 6.05 eV, ε₁ is negative for one polarisation and positive for another, and that is the widest of several such stretches. But to count as hyperbolic it has to be larger in size than ε₂ in both, and no such range is 0.05 eV wide. Within that stretch it comes nearest at 5.16 eV, where ε is 1.2 + 5.9i across c and −1.4 + 7.3i along c."]}, "run_times": {"this_property": ["r²SCAN single point with independent-particle optics (10 atoms, 384 k-points, 192-point k-mesh for the optics, 158 bands, k·p interpolation between the k-points): 95 s on 4 vCPUs (AMD EPYC)."]}}